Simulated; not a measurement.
{"formula": "NaCa2SbBr8", "space_group": "P2/m", "property": "effective masses", "method": {"name": "r²SCAN+rVV10 without spin–orbit coupling or phonons, as the bare bands' conductivity masses, averaged over each edge's carriers at 300 K", "program": "The DFT code and BoltzTraP2 26.3.1", "known_error": "In our tests against HSE06 with spin–orbit coupling, r²SCAN's mean masses were 8% off for the electrons of 12 semiconductors and 13% off for the holes of nine, which were mostly too light."}, "notes": ["A carrier's mass is the harmonic mean over directions.", "The distance to the next band is the least at one k-point, among the states within 0.1 eV of the edge.", "Spin–orbit coupling on its heavy atoms can change the masses markedly.", "Values are capped at 50 mₑ. A heavier mass is only rough, and the interpolation's noise can make it far too light.", "Coordinates of k are in the reciprocal axes of the conventional cell.", "The remaining notes are on the crystal's structure and ground state.", "The gap of a halide in r²SCAN+rVV10 is typically 25 to 35% too narrow, by our tests."], "values": {"electron_mass_mₑ": 0.77, "electron_masses_by_direction_mₑ": {"along [101]": 0.27, "at 4° from [10−1]": 4.1, "along b": "over 50"}, "electron_density_of_states_mass_mₑ": 2.2, "effective_density_of_conduction_states_at_300_K_per_cm3": 8.3e+19, "conduction_bottom_at": "zone-boundary point k = (0.5, 0.5, 0)", "distance_to_the_next_conduction_band_eV": 0.45, "hole_mass_mₑ": 1.3, "hole_masses_by_direction_mₑ": {"at 18° from the normal to the ab plane": 0.69, "at 18° from a": 2.3, "along b": 2.9}, "hole_density_of_states_mass_mₑ": 1.5, "effective_density_of_valence_states_at_300_K_per_cm3": 4.5e+19, "valence_top_at": "zone-boundary point k = (0.5, 0.5, 0)", "distance_to_the_next_valence_band_eV": 0.45}, "structure": {"cell": {"a": 6.457, "b": 8.582, "c": 6.865, "beta": 90.24}, "sites": [["Na", "1a", 0, 0, 0], ["Ca", "2l", 0.5, 0.2424, 0.5], ["Sb", "1b", 0, 0.5, 0], ["Br", "2m", 0.2574, 0, 0.3414], ["Br", "2n", 0.2482, 0.5, 0.3449], ["Br", "4o", 0.2447, 0.2612, 0.8468]], "relaxed_in": "r²SCAN+rVV10", "starting_structure": "a calculated one from the Alexandria database"}, "ground_state": {"method": "r²SCAN+rVV10", "program": "dft", "energy_above_hull_meV_per_atom": 34, "magnetic_order": "none"}, "notes_on_the_results": {"notes": ["Electrons, whose edge lies at the zone-boundary point k = (0.5, 0.5, 0): 0.27 mₑ along [101], 4.06 at 4° from [10−1] and 68 along b, with a harmonic mean of 0.77. Their density-of-states mass, with all bands and valleys, is 2.22 mₑ. At the edge's own wavevector, the next band lies 0.94 eV higher. Among the states within 0.1 eV of the edge, that vertical distance falls to about 0.45 eV."]}, "run_times": {"this_property": ["r²SCAN+rVV10 single point with band energies, 6 runs (12 atoms, 36 k-points): from 4 s (bands at 48 k-points) to 15 s (bands at 320 k-points) on 16 vCPUs, summing to 56 s.", "BoltzTraP2, band interpolation and Boltzmann transport (12 atoms, 2 bands, 700 irreducible k-points): 24 s on 4 vCPUs (AMD EPYC).", "Together these used 17 vCPU-minutes."]}}